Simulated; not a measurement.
{"formula": "ZnAl8", "space_group": "I4/mmm", "property": "orbital make-up of the electronic states", "method": {"name": "r²SCAN, with Löwdin's projections of the states", "program": "our DFT code", "known_error": "In our tests on 61 crystals, our DFT code and VASP agreed within 0.05 eV on a centre and 1 point on a share nine times in ten, but another choice of orbitals often changes a share by 10 to 60% of itself, and typically moves a centre by 0.1 eV, or by 0.3 for an early metal's d and 0.7 for a metal's p."}, "notes": ["Our DFT code projects the states on free atoms' orbitals, made orthogonal by Löwdin's method, and our own script averages over energy, so counts and shares are approximate.", "A shell's centre is the mean energy of the middle 80% of its filled states, over all its element's atoms, and its marks are the means around their 10% and 90% points. Its count includes its share of the bonds, so a formally empty shell has one too.", "In our tests against measurement (in arXiv:1505.05245 and arXiv:2007.11150), r²SCAN put the d states of Zn and Cd 1.6 to 3.2 eV too high.", "Energies are from the Fermi level, and states are counted down to −17 eV. A shell may have gaps between its marks, so its centre is a mean and needn't be a level. Weight in a distant band can pull a mark far out, and the centre too.", "Densities of states are of both spins, and are converged to about 5%, except beside narrow peaks and in dips. Those at the Fermi level are averaged over about 0.1 eV, so beside a steep edge they take in its tail.", "The rest of the states lies in shells that aren't named, such as most elements' outer s, or in no orbital, as between the atoms. Most metals' empty p shells aren't projected on, so their neighbours' counts and shares take in part of that weight."], "structure": {"cell": {"a": 8.452, "c": 3.975}, "sites": [["Zn", "2a", 0, 0, 0], ["Al", "8h", 0.3341, 0.3341, 0], ["Al", "8i", 0.3324, 0, 0]], "relaxed_in": "r²SCAN", "starting_structure": "a calculated one from the Alexandria database"}, "values": {"filled_shells": {"Zn 3d": {"electrons_per_atom": 9.9, "centre_eV": -7.96, "lower_mark_eV": -8.2, "upper_mark_eV": -7.5}, "Al 3p": {"electrons_per_atom": 2.2, "centre_eV": -4.53, "lower_mark_eV": -9.1, "upper_mark_eV": -0.9}}, "states_at_the_fermi_level_per_eV_per_atom": 0.32, "mean_states_per_eV_per_atom_in_ranges_from_the_fermi_level": {"−1.5 to 0 eV": 0.34, "−0.3 to 0 eV": 0.31, "0 to 0.3 eV": 0.33, "0 to 1.5 eV": 0.37}, "shares_at_the_fermi_level_percent": {"Al 3p": 64, "Zn 3d": 1, "the rest": 36}, "states_at_the_fermi_level_per_eV_per_atom_of_its_element": {"Zn 3d": 0.018, "Al 3p": 0.23}}, "ground_state": {"method": "r²SCAN", "program": "our DFT code", "energy_above_hull_meV_per_atom": 19, "magnetic_order": "none"}, "notes_on_the_results": {"notes": ["Within 1.5 eV of the Fermi level the density of states, per eV and atom and averaged over about 0.1 eV, is highest (0.41) at +0.65 eV. Within 1.5 eV of the Fermi level it is lowest (0.30) at −0.15 eV."]}, "run_times": {"this_property": ["Our DFT code, r²SCAN single point with density of states (9 atoms, 10×10×10 k-mesh, 18×18×18 k-mesh for the density of states): 14 s on 16 vCPUs (AMD EPYC)."]}}